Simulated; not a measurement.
{"material": "amorphous Hf₂La₂O₇ on GaN", "family": "amorphous insulators on GaN and silicon carbide", "design": {"channel": "GaN", "host": "Hf", "guest": "La", "share": 0.5, "nitrogen": 0}, "what": "one cell of amorphous Hf₂La₂O₇", "formula": "Hf18La18O63", "method": "Quenched from the melt with the learned potential PET-MAD, which also gave the vibrations, and relaxed with its cell in r²SCAN (our DFT code). The gap with vibrations is from one snapshot, so its difference from the gap at rest is noisy. A gap is at Γ. It passes over one filled level for every 20 anions, and up to as many empty ones that are spread over fewer than ten atoms. The optical permittivity is from r²SCAN in VASP.", "check_against_measurements": {"summary": "Barriers for holes were compared with 18 photoemission values from three groups, mostly of simple oxides on GaN. A change of insulator within one group's values was 0.63 eV off, against 1.03 eV for predicting no change, but among the metal oxides alone it was hardly better than predicting no change. Barriers for electrons failed the same check (1.6 eV off, no better than no change), and oxynitrides, the interface's own dipole and the other properties are unchecked.", "properties": {"barrier for holes": {"bar": "missed, with an error in a change of 0.63 eV, where 0.5 was allowed and predicting no change gives 1.03", "least_change_taken_as_resolved": "0.65 eV"}}, "failed": {"barrier for electrons": "an error in a change of 1.63 eV, against a bar of 0.50 and 1.60 for predicting no change"}}, "known_limit": "Against 12 measured cases on GaN and SiC, ten of this method's conduction edges were within about 0.8 eV, as often high as low. MgO's was about 3 eV too low, and that of an oxide of Al and Ti 1.5 eV too high. So a change in the barrier for electrons between insulators was no better than predicting none.", "caveats": ["By our own rule, a cell is partly crystallised if its cations' strongest Bragg peak is over half a perfect crystal's. Glassy ones have 0.15 to 0.4 of it, and some lie between.", "The hybrid's gaps of these glasses can miss those of real films by about 2 eV either way. Silica's is 9.9 eV against a measured 8.9 (Afanas'ev and Stesmans, 2000), and MgO's barriers on GaN are 2.3 eV for holes and 0.1 for electrons, against a measured 1.2 and 2.8 (Supardan and colleagues, 2019)."], "quench_ps": 14.4, "partly_crystallised": false, "density_g_cm3": 7.615, "optical_permittivity_zz": 4.164, "gap_ev": {"r2scan": 3.974, "hse06": 5.005, "dielectric_dependent_pbe0": 5.668, "dielectric_dependent_pbe0_with_vibrations": 5.715}, "cations": {"Hf": {"anions_around": 5.944, "median_bond_angstrom": 2.095}, "La": {"anions_around": 7.167, "median_bond_angstrom": 2.486}}, "largest_force_left_ev_angstrom": 0.033, "structure_from_learned_potential": {"lattice_angstrom": [[11.326, 0.0, 0.0], [0.0, 11.326, 0.0], [0.0, 0.0, 11.326]], "sites_fractional": [["La", 0.4277, 0.2365, 0.5732], ["La", 0.6791, 0.7221, 0.4942], ["O", 0.0489, 0.9733, 0.4905], ["Hf", 0.8421, 0.1315, 0.9639], ["Hf", 0.9141, 0.58, 0.3747], ["O", 0.9932, 0.4246, 0.3004], ["La", 0.604, 0.191, 0.2162], ["Hf", 0.8013, 0.6865, 0.1009], ["O", 0.4936, 0.4533, 0.5496], ["O", 0.6765, 0.3067, 0.4856], ["La", 0.4181, 0.6225, 0.1932], ["O", 0.1589, 0.6816, 0.6416], ["O", 0.8795, 0.5167, 0.0674], ["Hf", 0.1332, 0.7319, 0.159], ["O", 0.8397, 0.2762, 0.0646], ["O", 0.7351, 0.4513, 0.8836], ["O", 0.4527, 0.8371, 0.1134], ["La", 0.0765, 0.4084, 0.102], ["O", 0.2458, 0.2257, 0.8186], ["O", 0.8094, 0.9672, 0.847], ["Hf", 0.363, 0.5606, 0.5895], ["La", 0.734, 0.3462, 0.6821], ["O", 0.1941, 0.8315, 0.0182], ["O", 0.9701, 0.0349, 0.0364], ["O", 0.5471, 0.6103, 0.3509], ["O", 0.6832, 0.0883, 0.0238], ["O", 0.4245, 0.0547, 0.6867], ["O", 0.9854, 0.2157, 0.5474], ["Hf", 0.3135, 0.2683, 0.2675], ["O", 0.0849, 0.8855, 0.2539], ["La", 0.6135, 0.0766, 0.7916], ["O", 0.0236, 0.6576, 0.8332], ["Hf", 0.7365, 0.804, 0.785], ["O", 0.2165, 0.2503, 0.1093], ["Hf", 0.6033, 0.4421, 0.394], ["La", 0.8669, 0.2755, 0.3788], ["La", 0.1058, 0.3268, 0.7009], ["La", 0.1472, 0.0511, 0.1335], ["O", 0.9106, 0.487, 0.7091], ["Hf", 0.4347, 0.878, 0.6291], ["O", 0.0375, 0.5047, 0.5165], ["O", 0.2759, 0.4618, 0.7049], ["La", 0.8841, 0.9362, 0.2811], ["La", 0.3869, 0.2109, 0.9712], ["Hf", 0.9902, 0.6428, 0.6461], ["La", 0.2163, 0.604, 0.8597], ["O", 0.6428, 0.5859, 0.0786], ["O", 0.0807, 0.6317, 0.3044], ["O", 0.4418, 0.6985, 0.6563], ["O", 0.2801, 0.5865, 0.4417], ["O", 0.7166, 0.1031, 0.6053], ["O", 0.2162, 0.1503, 0.6052], ["O", 0.2641, 0.0348, 0.9486], ["O", 0.1822, 0.5855, 0.0644], ["O", 0.8107, 0.6898, 0.9132], ["O", 0.9386, 0.7119, 0.4893], ["La", 0.4061, 0.945, 0.3133], ["Hf", 0.6548, 0.0277, 0.4613], ["O", 0.5017, 0.1154, 0.4235], ["O", 0.4847, 0.0064, 0.9482], ["La", 0.1539, 0.7895, 0.4499], ["O", 0.5532, 0.2658, 0.7392], ["O", 0.5623, 0.3281, 0.0434], ["O", 0.6159, 0.8928, 0.6838], ["O", 0.2555, 0.44, 0.2355], ["O", 0.0579, 0.4291, 0.895], ["O", 0.3118, 0.8993, 0.506], ["O", 0.7654, 0.8592, 0.1083], ["O", 0.7614, 0.1062, 0.3389], ["O", 0.0727, 0.0065, 0.7704], ["O", 0.8996, 0.8027, 0.7018], ["O", 0.9725, 0.7452, 0.0848], ["O", 0.4126, 0.1482, 0.1684], ["O", 0.2882, 0.7558, 0.2616], ["O", 0.6061, 0.8042, 0.9168], ["O", 0.4695, 0.3418, 0.3184], ["O", 0.0107, 0.1396, 0.3016], ["Hf", 0.9036, 0.5291, 0.8828], ["Hf", 0.12, 0.1275, 0.4497], ["O", 0.7655, 0.5225, 0.4555], ["O", 0.3173, 0.8761, 0.7783], ["O", 0.389, 0.6788, 0.9405], ["O", 0.7822, 0.9008, 0.4581], ["Hf", 0.6064, 0.9245, 0.0665], ["O", 0.2177, 0.3087, 0.4271], ["Hf", 0.3606, 0.8683, 0.9541], ["Hf", 0.7161, 0.411, 0.0668], ["La", 0.995, 0.8586, 0.9054], ["Hf", 0.2409, 0.0533, 0.7626], ["O", 0.8349, 0.2034, 0.8031], ["O", 0.7061, 0.3875, 0.2494], ["O", 0.5395, 0.8792, 0.4689], ["O", 0.8173, 0.6923, 0.279], ["Hf", 0.1582, 0.4732, 0.3844], ["O", 0.595, 0.9789, 0.237], ["O", 0.2501, 0.1017, 0.3253], ["La", 0.9088, 0.0182, 0.6395], ["La", 0.5711, 0.604, 0.8748], ["O", 0.6846, 0.6556, 0.7031]]}, "structure_after_r2scan": {"lattice_angstrom": [[11.248, 0.007, 0.126], [0.007, 11.434, -0.303], [0.126, -0.303, 11.405]], "sites_fractional": [["La", 0.4262, 0.247, 0.591], ["La", 0.6684, 0.7302, 0.5031], ["O", 0.0456, 0.9725, 0.4867], ["Hf", 0.8446, 0.1274, 0.9662], ["Hf", 0.9108, 0.5892, 0.3695], ["O", 0.9878, 0.426, 0.2924], ["La", 0.6069, 0.1973, 0.2191], ["Hf", 0.8014, 0.6908, 0.1033], ["O", 0.4769, 0.452, 0.5452], ["O", 0.6847, 0.3196, 0.4934], ["La", 0.4001, 0.5841, 0.2347], ["O", 0.1676, 0.6686, 0.6277], ["O", 0.8846, 0.521, 0.0671], ["Hf", 0.1386, 0.7293, 0.1537], ["O", 0.8515, 0.2789, 0.0625], ["O", 0.743, 0.4448, 0.8878], ["O", 0.4379, 0.8674, 0.1052], ["La", 0.0728, 0.4002, 0.0966], ["O", 0.2466, 0.2242, 0.8264], ["O", 0.8054, 0.9638, 0.8514], ["Hf", 0.3485, 0.5692, 0.5841], ["La", 0.7456, 0.3332, 0.6904], ["O", 0.1953, 0.8171, 0.0064], ["O", 0.9709, 0.0336, 0.0369], ["O", 0.546, 0.609, 0.3682], ["O", 0.6841, 0.0917, 0.031], ["O", 0.4251, 0.0603, 0.6879], ["O", 0.983, 0.2151, 0.5522], ["Hf", 0.3141, 0.2642, 0.2709], ["O", 0.0922, 0.8837, 0.2516], ["La", 0.6153, 0.078, 0.7889], ["O", 0.0281, 0.6558, 0.8269], ["Hf", 0.7305, 0.8003, 0.7912], ["O", 0.2156, 0.2413, 0.115], ["Hf", 0.6055, 0.445, 0.4044], ["La", 0.8742, 0.2788, 0.3846], ["La", 0.1077, 0.3209, 0.7059], ["La", 0.1484, 0.0471, 0.1357], ["O", 0.9136, 0.4842, 0.709], ["Hf", 0.4314, 0.885, 0.6206], ["O", 0.0235, 0.5034, 0.508], ["O", 0.2719, 0.4595, 0.6993], ["La", 0.8859, 0.9353, 0.2818], ["La", 0.3895, 0.2042, 0.9747], ["Hf", 0.9938, 0.637, 0.6427], ["La", 0.2168, 0.5969, 0.8671], ["O", 0.6489, 0.5833, 0.086], ["O", 0.0813, 0.6302, 0.2978], ["O", 0.4457, 0.708, 0.6143], ["O", 0.2822, 0.5768, 0.4266], ["O", 0.714, 0.1085, 0.6029], ["O", 0.2137, 0.1524, 0.6095], ["O", 0.2608, 0.03, 0.9459], ["O", 0.1932, 0.5748, 0.0675], ["O", 0.81, 0.688, 0.9157], ["O", 0.9469, 0.7142, 0.4918], ["La", 0.4057, 0.9476, 0.3102], ["Hf", 0.6539, 0.038, 0.4535], ["O", 0.5028, 0.1332, 0.4254], ["O", 0.4889, 0.008, 0.9371], ["La", 0.154, 0.7896, 0.4433], ["O", 0.5552, 0.2714, 0.7491], ["O", 0.5688, 0.3286, 0.0463], ["O", 0.6167, 0.8864, 0.6868], ["O", 0.2491, 0.4295, 0.2347], ["O", 0.0582, 0.4295, 0.8941], ["O", 0.3064, 0.9072, 0.5046], ["O", 0.7611, 0.8602, 0.1106], ["O", 0.765, 0.1127, 0.3361], ["O", 0.0703, 0.0018, 0.7669], ["O", 0.8956, 0.7933, 0.7051], ["O", 0.9758, 0.7461, 0.0841], ["O", 0.4163, 0.147, 0.1685], ["O", 0.2911, 0.7512, 0.2608], ["O", 0.6058, 0.8024, 0.9266], ["O", 0.4666, 0.3569, 0.3099], ["O", 0.0144, 0.1366, 0.3065], ["Hf", 0.906, 0.531, 0.883], ["Hf", 0.1193, 0.1246, 0.4536], ["O", 0.7613, 0.5385, 0.4527], ["O", 0.3166, 0.8808, 0.7675], ["O", 0.3922, 0.6858, 0.9065], ["O", 0.7823, 0.9096, 0.4584], ["Hf", 0.6038, 0.9319, 0.0661], ["O", 0.208, 0.3092, 0.4275], ["Hf", 0.3632, 0.8676, 0.9431], ["Hf", 0.7222, 0.4115, 0.0726], ["La", 0.996, 0.8561, 0.9042], ["Hf", 0.2385, 0.0523, 0.7632], ["O", 0.8393, 0.1918, 0.8061], ["O", 0.7096, 0.3875, 0.2537], ["O", 0.5399, 0.8947, 0.4662], ["O", 0.8211, 0.7034, 0.2797], ["Hf", 0.1478, 0.4673, 0.3822], ["O", 0.597, 0.9838, 0.241], ["O", 0.2523, 0.1008, 0.3263], ["La", 0.9034, 0.0073, 0.6384], ["La", 0.5784, 0.5958, 0.8867], ["O", 0.6736, 0.6505, 0.7138]]}, "run_times": ["r²SCAN and HSE06 on the channel's crystal in our DFT code (4 atoms): 11 s on 16 vCPUs (Intel Xeon).", "melt, quench and vibrations of the glass with PET-MAD, 6 runs (99 atoms): 818 to 2,254 s each on 4 vCPUs (AMD EPYC, Intel Xeon).", "r²SCAN relaxation of the glass in our DFT code, 6 runs (99 atoms): 129 to 934 s each on 16 vCPUs (AMD EPYC, Intel Xeon).", "levels of the glass in our DFT code, once with HSE06 and twice with dielectric-dependent PBE0, 6 runs (99 atoms): 466 to 1,230 s each on 16 vCPUs (AMD EPYC, Intel Xeon).", "melt and quench of the insulator on the channel with PET-MAD, 10 runs (276 atoms): 660 to 1,220 s each on 16 vCPUs (AMD EPYC, Intel Xeon).", "r²SCAN relaxation of the stack in our DFT code, 10 runs (366 atoms): 418 to 2,090 s each on 16 vCPUs (AMD EPYC, Intel Xeon)."]}